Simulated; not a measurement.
{"formula": "NdMgPt", "space_group": "P-62m", "property": "phonon-limited electrical resistivity", "method": {"name": "Harmonic phonons and their coupling to the electrons by linear response in r²SCAN, without spin–orbit coupling, and then the Boltzmann equation, whose result our own script scales to the converged plasma energy", "program": "our DFT code", "known_error": "In our tests it gave 0.35 to 1.6 times the measured resistivities of 37 compounds, and typically 0.85 times, but no crystal in those tests has 4f moments."}, "notes": ["The mesh of phonons stands for a supercell 12 Å wide. The electrons' smearing of 0.4 eV, with which the phonons were calculated, can hide a weak charge-density wave. For the sums over the Fermi surface, the phonons and their coupling were interpolated onto a much denser mesh.", "The resistivity that is given without an axis is the inverse of the conductivity's mean over directions, the mean free path is a mean too, and the plasma energy a root mean square.", "In our tests on 20 superconductors, λ in r²SCAN was typically 1.5 times the value inferred from experiment.", "The remaining notes are on the crystal's structure and ground state.", "Nd is calculated as trivalent, with its 4f electrons held in the core, so their moment and levels are left out. Its PAW file is pslibrary's, regenerated with an added f projector that was set by agreement with VASP.", "The ground state's values with spin–orbit coupling are our DFT code's without it, plus the changes that VASP finds in r²SCAN, since our DFT code can't add it with our PAW files that hold 4f electrons in the core."], "caution": "Some of these results are doubtful; see the notes after them.", "values": {"resistivity_300K_microohm_cm": 61, "resistivity_by_axis_300K_microohm_cm": {"a": 85, "c": 39}, "resistivity_rise_300K_percent_per_K": 0.35, "resistivity_77K_microohm_cm": 13, "resistivity_of_8nm_wire_along_best_of_three_axes_300K_microohm_cm": 46, "current_weighted_mean_free_path_300K_nm": 3.1, "drude_lifetime_300K_fs": 6.5, "electronic_thermal_conductivity_by_wiedemann_franz_300K_W_per_m_K": 12, "plasma_energy_eV": 3.5, "plasma_energy_by_axis_eV": {"a": 3.0, "c": 4.4}, "root_mean_square_fermi_speed_1e6_m_per_s": 0.34, "states_of_both_spins_at_fermi_level_per_eV_per_atom": 0.92, "electron_phonon_coupling_lambda": 0.77, "transport_electron_phonon_coupling": 0.74, "phonon_energy_below_which_half_of_the_transport_coupling_lies_meV": 10, "phonon_energy_below_which_half_of_the_resistivity_at_77K_lies_meV": 10}, "structure": {"cell": {"a": 7.552, "c": 4.114}, "sites": [["Nd", "3f", 0.413, 0, 0], ["Mg", "3g", 0.7612, 0, 0.5], ["Pt", "1a", 0, 0, 0], ["Pt", "2d", "1/3", "2/3", 0.5]], "relaxed_in": "r²SCAN", "starting_structure": "a measured one from the Crystallography Open Database"}, "ground_state": {"method": "r²SCAN", "program": "our DFT code", "energy_above_hull_meV_per_atom": 0, "magnetic_order_without_4f_moments": "none"}, "notes_on_the_results": {"notes": ["The density of states is averaged over much less than 0.1 eV, and a mean over that range differs from it.", "In μΩ cm, the resistivity is 1207 times the transport coupling, λ_tr, over the square of the plasma energy in eV, times 0.98 for how fully 300 K excites the phonons, and times 0.85 for the rest: the current favours the states that scatter least, and the bands change within kT of the Fermi level. The rise with temperature and the value at 77 K are by Ziman's formula, which at 77 K lay 10 to 80% above the full Boltzmann equation in our tests.", "The wire is a square one along c, the best of three directions at right angles, whose walls scatter every electron diffusely. Wires in other directions may differ: in our two tests on cubic metals, they gave up to 7% more in NiAl, and about twice as much in ReO₃.", "The mean free path isn't scaled to the converged plasma energy, and its convergence with the mesh for the Fermi surface wasn't checked. With an eighth of the points on the mesh for the Fermi surface, the resistivity comes out within 1%, and the wire's differs by under 1%. The density of states on the mesh for the Fermi surface is 8% above the converged one, so λ is probably about as much too high. The figure that is given for the states at the Fermi level is the converged one, and not the mesh's. There were 2 runs, in which the phonons' mesh, the k-points and the Fermi surface's mesh stood for supercells of the following widths. At 12, 37 and 99 Å, the Fermi surface wasn't well resolved, and λ was 0.76. The run at 12, 37 and 149 Å gave this result. The phonons' own mesh wasn't refined. At q = (0, 0, 0.5) and q = (0.5, 0, 0.5) in the reciprocal axes of the cell that is given, where a distortion would double the primitive cell, the phonons are merely interpolated, so an instability there could be missed.", "The Fermi level lies on a narrow peak, where the density of states is 29% above its mean over about 0.2 eV either way. The smeared phonons don't feel that peak, and scattering would wash it out, so λ may be too high. The 4f moments of Nd, which would scatter the carriers too, are left out. Spin–orbit coupling is left out, which may matter with Pt."]}, "run_times": {"this_property": ["Our DFT code, r²SCAN single point, 2 runs (9 atoms): 9 s (54 k-points) and 38 s (588 k-points) on 4 vCPUs (Intel Xeon).", "Our DFT code, r²SCAN relaxation (9 atoms, 225 k-points, 5 steps): 39 s on 4 vCPUs (Intel Xeon).", "Our DFT code, r²SCAN DFPT electron–phonon coupling with its ground state, Boltzmann resistivity and Eliashberg equations, 2 runs (9 atoms, 324 k-points, 12-point q-mesh): 16 min (6,144-point fine k- and q-mesh) and 24 min (20,736-point fine k- and q-mesh) on 60 vCPUs (Intel Xeon).", "Together these used 40 vCPU-hours."]}}